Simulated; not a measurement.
{"formula": "SrMnRhP2", "space_group": "I-4m2", "property": "magnetic ordering temperature, exchange couplings and magnons", "method": {"name": "r²SCAN linear response, with a classical Monte Carlo", "program": "The DFT code and UppASD 6.0.2"}, "notes": ["The spins are turned slightly, with all the electrons free to relax, and the energy is mapped on E = −Σ J e·e over pairs of unit vectors, so a positive J favours parallel spins.", "The model leaves out anisotropy, which can hold a collinear order against a small gain.", "The Curie–Weiss temperature is much rougher than an ordering temperature, and can have the wrong sign where couplings compete.", "A coupling's neighbours are the number of such pairs that an atom of its first site has, on average.", "The remaining notes are on the crystal's structure and ground state.", "r²SCAN can give a metal moments that are too large, or that the real one lacks, and can choose the wrong order."], "caution": "Some of these results are doubtful; see the notes after them.", "values": {"neel_temperature_K": null, "mean_field_temperature_K": null, "curie_weiss_temperature_K": -975, "model_keeps_the_order": false, "magnon_bandwidth_meV": null, "mean_spins_with_what_they_induce_μB": {"Mn": 2.95}, "chief_couplings": [{"pair": "Mn–Mn", "distance_Å": 3.95, "neighbours": 2, "spins": "opposed", "J_meV": -36.3}, {"pair": "Mn–Mn", "distance_Å": 3.95, "neighbours": 2, "spins": "parallel", "J_meV": -8.0}, {"pair": "Mn–Mn", "distance_Å": 5.58, "neighbours": 4, "spins": "opposed", "J_meV": -30.9}, {"pair": "Mn–Mn", "distance_Å": 6.55, "neighbours": 8, "spins": "half opposed", "J_meV": -5.3}, {"pair": "Mn–Mn", "distance_Å": 7.9, "neighbours": 2, "spins": "parallel", "J_meV": 1.7}, {"pair": "Mn–Mn", "distance_Å": 7.9, "neighbours": 2, "spins": "parallel", "J_meV": -1.4}, {"pair": "Mn–Mn", "distance_Å": 8.61, "neighbours": 16, "spins": "half opposed", "J_meV": {"from": -0.5, "to": 1.6}}, {"pair": "Mn–Mn", "distance_Å": 8.83, "neighbours": 4, "spins": "opposed", "J_meV": 3.5}, {"pair": "Mn–Mn", "distance_Å": 8.83, "neighbours": 4, "spins": "parallel", "J_meV": -1.7}, {"pair": "Mn–Mn", "distance_Å": 11.17, "neighbours": 4, "spins": "parallel", "J_meV": -2.4}]}, "structure": {"cell": {"a": 3.949, "c": 11.852}, "sites": [["Sr", "2a", 0, 0, 0], ["Mn", "2c", 0, 0.5, 0.25], ["Rh", "2d", 0, 0.5, 0.75], ["P", "4e", 0, 0, 0.3581]], "relaxed_in": "r²SCAN", "starting_structure": "a calculated one from the Open Quantum Materials Database"}, "ground_state": {"method": "r²SCAN", "program": "dft", "energy_above_hull_meV_per_atom": 74, "magnetic_order": "antiferromagnetic"}, "notes_on_the_results": {"notes": ["In this calculation it is a metal.", "All of one atom's couplings add up to: Mn +160 meV. In such a sum each counts as positive where it favours this order. The model fades them out between 12 and 24 Å, and each sum is of the faded ones, though the chief couplings are given whole. Pairs that the crystal's symmetry relates have different couplings in this order, which no Heisenberg model on a rigid lattice would give. One cause may be that the order strains the cell, so that the pairs' lengths differ from those listed by up to 0.05 Å. The couplings are therefore averaged, and then add up to: Mn +115 meV. In the model, parallel spins lie 183 meV per spin above this order, with the structure held.", "Cooled in UppASD, the model ends in a spiral or canted state, 2.6 meV per spin below this order. That gain is 4.3% of the cooled state's energy. In that state the Mn–Mn pairs at 6.55 Å that are parallel in this order have a mean cosine of −0.14, and the Mn–Mn pairs at 6.55 Å that are opposed in this order have a mean cosine of −0.14. That is for the averaged couplings. With those that were calculated, a small turn lowers this order's energy.", "In a classical Monte Carlo (UppASD) the cooled state orders at 219 K, against 463 K in mean field. Since that state isn't the collinear order that was calculated, neither of its temperatures is given as a value. Couplings from small turns may not hold so far from the calculated order, so they suggest only that turning some spins would lower it.", "The response is on a k-mesh of 525 points, with a smearing of 0.1 eV.", "A metal's distant couplings converge slowly. In our test on 142 metals of up to 16 atoms, by the force theorem, a k-mesh 1.5 times as fine, with the couplings faded out by 36 Å, changed the mean-field temperature by a median 1%. It changed those stiffnesses and magnon speeds that we would give as values by a median 3%, and one in ten by over 14%, and it reversed the order's stability against small turns in 9 of the metals.", "The remaining notes are on the crystal's structure and ground state.", "In its magnetic order, a distortion strains the crystal by up to 0.6% and shifts atoms by up to 0.02 Å, which is averaged out in the structure that is given."]}, "run_times": {"this_property": ["r²SCAN single point (10 atoms, 108 k-points, spin-polarised, light settings): 14 s on 4 vCPUs (AMD EPYC).", "r²SCAN single point with exchange couplings (10 atoms, 525 k-points, spin-polarised): 4.8 min on 16 vCPUs (Intel Xeon).", "UppASD, classical Heisenberg Monte Carlo temperature scan with the model's ground state (2 spins and 624 couplings per cell, supercells of some thousands of spins): 22 min on 2 vCPUs (AMD EPYC).", "Together these used 2.0 vCPU-hours."]}}